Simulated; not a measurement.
{"material": "amorphous Zr₅₀N₃₅Ta₁₀Si₅", "nominal_atomic_percent": {"N": 35.0, "Si": 5.0, "Ta": 10.0, "Zr": 50.0}, "how_its_cells_were_made": "The learned potential PET-MAD-S 1.6 cooled 6 melts of about 100 atoms (starting temperature 4000 to 4400 K) at 90 to 260 K/ps, with its pressure corrected to DFT's, to 45% of their starting temperature, and then to 300 K in a few ps. VASP, in r²SCAN at one k-point, without spin, then relaxed each glass's atoms and volume at 0 K. Springs keep nitrogen atoms from pairing while a cell is hot, so a real melt might lose that nitrogen as gas. So fast a quench leaves more disorder than a real glass has, and the composition may really crystallise or unmix. A quench can leave far fewer Si–N bonds than a sputtered film has.", "cell": "Number 5 of 6. One cell's values scatter about the glass's.", "atoms_in_the_cell": {"N": 34, "Si": 5, "Ta": 10, "Zr": 49}, "structure": {"method": "A learned potential's quench, relaxed in r²SCAN by VASP.", "cubic_cell_side_angstrom": 11.566, "positions_angstrom": {"N": [[9.67, 8.16, 9.12], [3.91, 8.52, 4.74], [9.45, 11.02, 9.14], [11.06, 5.47, 7.29], [5.2, 4.14, 1.26], [10.33, 9.86, 3.63], [7.18, 10.85, 3.81], [9.91, 9.64, 6.75], [10.7, 2.52, 0.13], [4.22, 1.45, 1.97], [11.17, 5.52, 2.86], [8.98, 8.08, 0.62], [10.0, 5.48, 10.51], [5.21, 3.24, 8.2], [5.87, 0.61, 8.09], [6.59, 9.34, 9.66], [8.17, 8.13, 3.53], [1.38, 4.78, 0.73], [4.57, 4.13, 4.41], [6.4, 7.14, 0.02], [1.99, 10.97, 0.98], [2.06, 5.85, 4.76], [5.96, 6.59, 3.17], [2.89, 1.42, 5.03], [1.03, 8.18, 2.54], [6.77, 8.86, 6.02], [11.54, 1.02, 2.26], [0.31, 2.93, 5.51], [0.21, 7.61, 5.38], [4.01, 9.61, 10.87], [9.61, 2.45, 7.75], [4.05, 5.5, 10.51], [8.0, 3.04, 2.08], [8.05, 10.88, 0.36]], "Si": [[0.72, 8.32, 11.15], [4.44, 6.37, 7.41], [7.62, 2.55, 10.22], [2.29, 10.43, 7.64], [8.18, 3.98, 5.32]], "Ta": [[2.24, 6.17, 11.12], [4.86, 8.66, 6.58], [1.95, 8.09, 4.31], [9.27, 4.61, 2.98], [2.15, 1.38, 9.38], [7.71, 6.94, 1.88], [0.77, 0.99, 0.19], [1.98, 10.32, 10.35], [5.61, 11.33, 2.65], [5.08, 1.85, 9.72]], "Zr": [[1.15, 1.0, 6.27], [3.93, 0.17, 0.18], [4.86, 7.63, 9.84], [11.34, 5.02, 5.05], [8.63, 9.73, 5.05], [9.54, 0.34, 7.1], [4.77, 2.01, 4.11], [4.72, 10.51, 8.89], [7.32, 2.26, 7.56], [0.09, 9.98, 5.44], [5.94, 4.65, 9.88], [7.93, 9.11, 7.97], [11.23, 9.83, 8.49], [6.36, 4.44, 3.1], [10.75, 1.58, 4.16], [0.19, 3.37, 1.92], [10.2, 7.41, 6.79], [9.01, 3.98, 0.24], [5.92, 8.78, 3.72], [0.39, 3.89, 10.55], [9.88, 9.69, 11.01], [2.27, 0.87, 2.77], [10.39, 7.62, 3.64], [11.36, 6.63, 9.3], [2.92, 8.89, 1.27], [10.68, 6.54, 0.85], [4.03, 1.57, 7.07], [3.28, 3.28, 0.57], [7.75, 1.58, 3.84], [0.17, 10.17, 2.01], [0.2, 3.43, 7.59], [2.46, 3.63, 4.98], [1.72, 5.94, 2.54], [5.6, 4.22, 6.34], [6.3, 11.27, 6.07], [8.56, 9.85, 2.17], [7.56, 6.72, 5.11], [9.36, 1.04, 1.13], [4.83, 6.22, 1.14], [6.19, 2.24, 1.04], [1.68, 6.43, 6.83], [10.21, 1.51, 9.73], [8.3, 7.02, 10.39], [3.39, 10.69, 4.98], [7.47, 11.48, 9.96], [4.25, 6.28, 4.52], [3.2, 4.22, 8.78], [9.19, 4.45, 8.57], [6.07, 9.41, 0.27]]}}, "density": {"method": "The volume that VASP's r²SCAN gave after the learned potential's quench.", "known_error": "Against 31 measured amorphous metals it was 3% high on average, and its root-mean-square error in a change was 9%.", "g_per_cm3": 7.4}, "resistivity": {"method": "Calculated by the Kubo–Greenwood formula, in r²SCAN without spin, by our plane-wave PAW DFT code, at 500 eV on a shifted 3×3×3 mesh. The formula's delta function is broadened to a half-width of 0.1 eV at 1/e of its height. The conductivity is averaged over the axes. The structure is VASP's relaxed one, with no thermal motion, so the temperature enters only by the Fermi function. Spin–orbit coupling, localisation beyond the cell, and a real sample's impurities, voids and surfaces are left out.", "known_error": "It narrowly missed our bar on 93 measured amorphous metals with under 40% of Mn, Fe and Co. It was about 10% low on average, and the root-mean-square error of the logarithm was 26% (32% among films), against 53% for one constant. By a split made afterwards, the 71 that are based on transition metals give 21% against 28%, with 83% of clearly different pairs in the right order, where our bar is 85%. All ten that measure over 300 µΩ cm came out at 0.4 to 0.7 of that. Only one of the 93 held nitrogen, and none was a boride or phosphide of an early transition metal.", "cautions": ["Some of these results are doubtful; see the notes after them."], "at_300_k_microohm_cm": 275.0, "at_other_broadenings_microohm_cm": {"0.05 eV": 286.0, "0.2 eV": 254.0, "0.4 eV": 235.0}, "notes_on_the_results": {"cautions": ["In this cell, the program found no broadening at which the conductivity is level at 300 K.", "The ten checked alloys that were calculated at over 200 µΩ cm came out at 0.5 to 1.4 of their measured values, and mostly too low."]}}, "density_of_states": {"method": "Our sums over the same levels, in r²SCAN without spin, by our plane-wave PAW DFT code, each broadened by exp(−x²/s²) with s = 0.15 eV, and counting both spins.", "known_error": "It wasn't checked against measurements. A measured Sommerfeld coefficient is larger than the bare one, by the electrons' coupling to vibrations and spins.", "at_the_fermi_level_per_ev_and_atom": 0.45}, "run_times": ["r²SCAN ground state and Kubo–Greenwood sums in our DFT code (98 atoms): 163 s on 16 vCPUs (AMD EPYC)."]}